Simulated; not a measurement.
{"formula": "NaY2OsO6", "space_group": "P2_1/c", "property": "Bader charges", "method": {"name": "r²SCAN, with Bader's analysis of the density", "program": "our DFT code", "known_error": "In our tests on over 100 crystals, our DFT code's and VASP's mean charges of an element differed by 0.01 e in the median, and by about 0.3 e at most, in perchlorates, where our DFT code's match a calculation with all the electrons."}, "notes": ["A Bader charge is not an oxidation state: in a salt it's usually smaller, and in an alloy it also counts how the atoms share the space.", "Our own script averages the atoms' charges, and gives any maximum of the density on a bond between two like atoms of a non-metal or metalloid to those atoms.", "The values leave out spin–orbit coupling.", "The remaining notes are on the crystal's structure and ground state.", "With spin–orbit coupling a gap in r²SCAN is usually too narrow, so it needn't be nearer the real one than the gap without.", "The magnetic orders were compared without spin–orbit coupling, which is strong on Os, and can change which is lowest.", "r²SCAN can choose the wrong magnetic order, or give one to a crystal that really has none."], "caution": "The crystal's structure or ground state is in some doubt; see the notes after the results.", "values": {"mean_charges_e": {"Na": 0.86, "Y": 2.25, "Os": 2.3, "O": -1.28}, "mean_basin_volumes_Å3": {"Na": 7.0, "Y": 12.6, "Os": 10.6, "O": 13.3}}, "structure": {"cell": {"a": 5.385, "b": 5.783, "c": 9.411, "beta": 123.13}, "sites": [["Na", "2a", 0, 0, 0], ["Y", "4e", 0.216, 0.0711, 0.7413], ["Os", "2d", 0.5, 0, 0.5], ["O", "4e", 0.1468, 0.1733, 0.4451], ["O", "4e", 0.2523, 0.7181, 0.4145], ["O", "4e", 0.4127, 0.0707, 0.2723]], "relaxed_in": "r²SCAN", "starting_structure": "a calculated one from the Open Quantum Materials Database"}, "ground_state": {"method": "r²SCAN", "program": "our DFT code", "energy_above_hull_meV_per_atom": 14, "magnetic_order": "antiferromagnetic"}, "notes_on_the_results": {"notes": ["The remaining notes are on the crystal's structure and ground state.", "Without a U, the gap in r²SCAN of a compound with moments on an open d shell can be several times too narrow."]}, "run_times": {"this_property": ["Our DFT code, r²SCAN single point with Bader charges (20 atoms, 160 k-points, spin-polarised): 34 s on 16 vCPUs (Intel Xeon)."]}}